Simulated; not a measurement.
{"reaction": "[Ti(H₂O)₇]⁴⁺ + F⁻ ⇌ [TiF(H₂O)₅]³⁺ + 2 H₂O", "what": "Binding of F⁻, to give Ti(IV) with 1 × fluoride, at a net charge of +3", "ligand": {"name": "fluoride", "as_a_neutral_molecule": "HF", "SMILES_without_its_movable_protons,_and_with_its_donors_numbered": "[F-:1]"}, "about": "An equilibrium in water at 25 °C and infinite dilution, of the sort that decides what wet etches, cleans and polishes dissolve and keep in solution. A complex here has one central atom, and is given in its lowest form found, with whatever number of bound waters that has. Ions and ligands are crossed to fill series, so many of these species would really precipitate, polymerise or react further, or form too slowly to be seen, and none of that is considered.", "series": ["Binding of F⁻, to give M(IV) with 1 × fluoride, at a net charge of +3", "Binding of L, with a charge of −1, to give Ti(IV) with 1 × L, at a net charge of +3", "Binding of F⁻, to give Ti(IV) with n × fluoride, at a net charge of +4 − n"], "method": {"solvent": "There are two models of the water, both inside a continuum. The fuller one gives each solute 12 explicit outer waters, beyond any that are bound to its centre. The other has no outer waters. The continuum has no hydrogen bonds, and hydrates small or highly charged ions too weakly, so without outer waters a reaction that neutralises charge is often too favourable by many powers of ten.", "structures": "The learned potential OrbMol-v2, with a cheap continuum and corrections from DFT, searched the number of bound waters, the donors, the protons' places, the shape and the conformation. The lowest forms were then relaxed in B3LYP-D4 by PySCF, in C-PCM water with SMD's radii, with def2-SVP on H to F, def2-TZVP on heavier atoms (less the main groups' f functions), and diffuse functions on N, chalcogens and halogens. They were ranked by their free energy in ωB97M-V, the main method, less 8 kJ/mol for each bound water, which is our estimate of its gain from outer waters. The lowest was given outer waters, as were any close second and any likely form with one or two more bound waters, which may last only among outer ones. The lowest of those was then taken, by that method and the potential's vibrations, or by DFT's own where those were in doubt. It's used in every method. The model with no outer waters uses the form from which that cluster was begun, which needn't be its own lowest. Except under its clusters, a species is described below as it is with no outer waters.", "outer_waters": "The learned potential searched about 250 arrangements of the outer waters on that form, and B3LYP-D4 relaxed the whole of the likeliest cluster in which the solute keeps its protons and ligands. Its vibrations are from one-sided differences of DFT's forces, less the potential's estimate of their anharmonic error. A solute X has the chemical potential of X(H₂O)₁₂, less that of (H₂O)₁₂ at a twelfth of the liquid's concentration. One minimum so stands for the liquid's many arrangements. Bound waters may come off as it relaxes, which leaves more than 12 outer ones, and those further ones are subtracted at water's own chemical potential. The solute's conformation isn't searched again among the waters, so it may keep an inner hydrogen bond that they would really open. A free ligand, or an ion with only water's ligands, usually has the mean of two or three independent searches. Any CCSD(T) value with outer waters is ωB97M-V's, plus what CCSD(T) changes in the reaction without them, in which each proton is for this counted as H₃O⁺ less H₂O. There is none if a species has another form among the waters.", "free_energies": "All methods share the terms for nuclear motion: a rigid rotor with B3LYP-D4's unscaled harmonic vibrations, from differences of its forces, with Grimme's free-rotor entropy for modes under about 100 cm⁻¹. Small imaginary wavenumbers, which waters' nearly free turns often give, count as real. The terms include the spin's multiplicity and the symmetry number, which for a complex and its clusters is that of its donors on the nearest ideal polyhedron, halved if it's chiral and its ligand isn't. A linear complex has the whole molecule's, if that is larger. Other forms, conformers and orbital degeneracy aren't counted. Solutes are at 1 mol/L, and water is the pure liquid.", "stand_ins": "So it searched again, with a closed-shell element standing in for the centre, for the outer waters of [Ti(H₂O)₇]⁴⁺, and for the outer waters of [TiF(H₂O)₅]³⁺. DFT relaxed both results with the real element, and the second was taken if it was clearly lower or a new form.", "energies": "Final energies are single points by PySCF, in the def2-TZVPD basis with density fitting, in SMD's continuum of water at 25 °C, with SMD18's radii for Br and I and at least 2 Å for each metal. Elements past Kr have def2's scalar-relativistic core potentials, and there is no other relativity, no spin–orbit coupling and no counterpoise correction. The second continuum is C-PCM, with 1.2 times the van der Waals radii (1.32 Å for H, and at least 2.4 Å for metals) and no surface tensions. The values in a vacuum are on the same structures. There most ions with two or more negative charges don't bind their last electrons, which only the basis holds in. CCSD(T) is a composite estimate of its basis limit in a vacuum, with ωB97M-V's solvation energy added: Hartree–Fock in quadruple zeta, MP2's correlation extrapolated from triple and quadruple zeta (both by PySCF), and Psi4's DLPNO-CCSD(T) less its local MP2 in triple zeta, with its normal cut-offs, but for a tight one on pairs and looser ones on triples. The bases are jun-cc-pV(n+d)Z for H, B to F and Al to Cl, cc-pwCVnZ for the d block, and aug-cc-pwCVnZ less its highest diffuse shell for the heavier p block, with core potentials from Cu on. The d block's outer cores and the heavier p block's d shells are correlated, and other cores are frozen. On 14 small reactions of ours, the local approximation was 0.014 eV (0.6% of their mean size) from canonical CCSD(T) on average, and at most 0.04 eV (3%), and bound every complex a little too weakly. The local approximation can err more for a metal's oxo ions than for other species. On seven such reactions it was within 0.04 eV of canonical CCSD(T) for four, and off by 1.0, 2.2 and 2.3 powers of ten for the rest, the last being for HMnO₄'s pKa with no outer waters, which it puts at −2.0 against the canonical −4.3 (about 50% off).", "water": "With outer waters, a water molecule's chemical potential is the step from (H₂O)₁₂ to (H₂O)₁₃, by the means of about 16 searches of each. Without them, it's that of one molecule in the continuum, at 55.34 mol/L.", "properties": "Charges, spins and Wiberg's bond orders are of ωB97M-V's orbitals in SMD, in intrinsic atomic orbitals that are built on the free atoms' Hartree–Fock orbitals. The frontier levels are that calculation's too, where the lowest empty one is often a diffuse state, and the dipole is about the centre of mass.", "tests": "Of 464 species that were searched again with twice the starts, 13 came out over 14 kJ/mol lower with outer waters, which is 2.5 powers of ten in a constant, and 13 as much higher. The largest fall was 25 kJ/mol. Of 925 searches of outer waters on ions that had several, 1 ended over 25 kJ/mol above their middle one, or the lower of two. Such a stray is left out, but wouldn't be noticed in a complex with a ligand, which nearly always has only one. In 189 reactions with no outer waters, ωB97M-V/def2-QZVPPD was 2.9 kJ/mol from the main method on average (4.2% of their free energies' mean size). In 189 reactions with no outer waters, ωB97M-V by Psi4 was 0.9 kJ/mol from the main method on average (1.3% of their free energies' mean size).", "runs": "The runs below include those on rival forms, whose warnings needn't apply to the forms that are used."}, "results": [{"model": "with 12 outer waters", "equation": "[Ti(H₂O)₇]⁴⁺ + F⁻ ⇌ [TiF(H₂O)₅]³⁺ + 2 H₂O", "known_error": "Against 553 binding constants that were measured, or follow from measured constants, ωB97M-V's values with 12 outer waters were 2.5 powers of ten off on average (50% of their mean size), with a mean error of +1.8. The other methods' average misses were: PBE0-D3(BJ) 3.3, r²SCAN-D4 2.9, CCSD(T) 2.5 (on 131). Between like-charged cases that differ only in the ion or the ligand, the 2741 changes were off by 67% of their measured mean size, and 92% of the 1754 of a power of ten or more had the right sign. Within one oxidation state, the 2708 changes were off by 67% of their measured mean size, and 92% of the 1736 of a power of ten or more had the right sign. The check of ωB97M-V, whose marks were 2 powers of ten, 50% and 85%, was missed. For the 270 with a ligand that we class, like this one, as binding by one donor, the mean error was +0.3, with a standard deviation of 1.9. For the 3 with this case's charges, the mean error was +0.4. For the 44 with this ligand, the mean error was +0.1, with a standard deviation of 1.5. Too few have this ion to give an error for those.", "scatter": "Independent searches of one solute's outer waters scatter by about 6 kJ/mol, which here is a standard deviation of about 1.4 in the value.", "log₁₀ K of binding": {"ωB97M-V": 16.3, "PBE0-D3(BJ)": 18.1, "r²SCAN-D4": 16.0, "CCSD(T)": 20.8}, "agreement": "The 4 methods agree in sign, and span 4.8, or 29% of ωB97M-V's value. They share the structures and the model of the water, whose errors aren't in that spread."}, {"model": "with no outer waters", "equation": "[Ti(H₂O)₇]⁴⁺ + F⁻ ⇌ [TiF(H₂O)₅]³⁺ + 2 H₂O", "known_error": "Against 553 binding constants that were measured, or follow from measured constants, ωB97M-V's values with no outer waters were 9.3 powers of ten off on average (185% of their mean size), with a mean error of +9.3. The other methods' average misses were: PBE0-D3(BJ) 10.0, r²SCAN-D4 10.1, LC-ωPBE-D3(BJ) 10.4, CCSD(T) 9.1 (on 188). Between like-charged cases that differ only in the ion or the ligand, the 2741 changes were off by 121% of their measured mean size, and 93% of the 1754 of a power of ten or more had the right sign. Within one oxidation state, the 2708 changes were off by 120% of their measured mean size, and 93% of the 1736 of a power of ten or more had the right sign. The check of ωB97M-V, whose marks were 2 powers of ten, 50% and 85%, was missed. For the 270 with a ligand that we class, like this one, as binding by one donor, the mean error was +6.9, with a standard deviation of 5.1. For the 3 with this case's charges, the mean error was +13.9. For the 44 with this ligand, the mean error was +14.4, with a standard deviation of 3.7. Too few have this ion to give an error for those.", "log₁₀ K of binding": {"ωB97M-V": 36.9, "PBE0-D3(BJ)": 37.5, "r²SCAN-D4": 37.4, "LC-ωPBE-D3(BJ)": 37.5, "CCSD(T)": 41.4}, "agreement": "The 5 methods agree in sign, and span 4.5, or 12% of ωB97M-V's value. They share the structures and the model of the water, whose errors aren't in that spread.", "in_another_continuum": {"ωB97M-V in C-PCM": 45.8}}], "free_energy's_parts_kJ_per_mol": {"ωB97M-V energy in a vacuum": -1796.6, "ωB97M-V SMD solvation": 1640.5, "B3LYP-D4 nuclear motion, with spin and symmetry": -54.7, "total with no outer waters": -210.8, "ωB97M-V change to the model with outer waters": 118.0, "total with 12 outer waters": -92.8}, "species": [{"species": "[Ti(H₂O)₇]⁴⁺", "spin": "singlet", "coordination_number": 7, "shape": "capped trigonal prismatic", "bonds_to_the_centre": [{"donor": "H₂O", "B3LYP-D4_lengths_Å": [1.991, 1.993, 2.023, 2.03, 2.052, 2.068, 2.07], "ωB97M-V_bond_orders": [0.56, 0.55, 0.55, 0.54, 0.49, 0.46, 0.48]}], "ωB97M-V_charges_e": {"Ti": 1.71, "H₂O, on average": 0.33}, "most_positive_proton": {"on": "O", "ωB97M-V_charge_e": 0.476, "B3LYP-D4_bond_length_Å": 0.976}, "ωB97M-V_levels_eV": {"highest filled": -13.579, "lowest empty": -2.742}, "ωB97M-V_dipole_D": 1.15, "ωB97M-V_SMD_solvation_energy_kJ_per_mol": -3389.5, "CCSD_T1_diagnostic": 0.0193, "B3LYP-D4_zero_point_energy_kJ_per_mol": 471.2, "symmetry_number": 2, "searched": {"relaxations by the learned potential": 264, "constitutions ranked by DFT": 7, "forms that DFT began to relax": 6}, "other_forms": [{"form": "[Ti(H₂O)₈]⁴⁺", "spin": "singlet", "shape": "square antiprismatic", "donors": {"H₂O": 8}, "free_energy_above_it_with_no_outer_waters_kJ_per_mol": {"ωB97M-V": 6.8, "PBE0-D3(BJ)": 11.6, "r²SCAN-D4": 2.9, "LC-ωPBE-D3(BJ)": 13.3}}], "forms_compared_with_outer_waters": {"about": "Each is from its own search, and as DFT left it. Their free energies are by ωB97M-V and the learned potential's vibrations, and are unsure by about 10 kJ/mol. ", "forms": [{"form": "[Ti(H₂O)₇]⁴⁺", "spin": "singlet", "shape": "capped trigonal prismatic", "donors": {"H₂O": 7}, "free_energy_kJ_per_mol": 0}, {"form": "[Ti(H₂O)₈]⁴⁺", "spin": "singlet", "shape": "square antiprismatic", "donors": {"H₂O": 8}, "free_energy_kJ_per_mol": 31}]}, "its_clusters_with_outer_waters": [{"hydrogen_bonds_given_to_the_outer_waters": 14, "hydrogen_bonds_taken_from_them": 0, "ωB97M-V_charge_on_them_e": 1.35, "B3LYP-D4_bonds_to_the_centre_Å": {"H₂O": [1.972, 2.012, 2.019, 2.029, 2.054, 2.079, 2.101]}, "ωB97M-V_chemical_potential_less_that_with_no_outer_waters_kJ_per_mol": -179.8}, {"hydrogen_bonds_given_to_the_outer_waters": 12, "hydrogen_bonds_taken_from_them": 0, "ωB97M-V_charge_on_them_e": 1.29, "B3LYP-D4_bonds_to_the_centre_Å": {"H₂O": [1.948, 1.992, 2.004, 2.041, 2.063, 2.076, 2.13]}, "ωB97M-V_chemical_potential_less_that_with_no_outer_waters_kJ_per_mol": -171.7}]}, {"species": "F⁻", "spin": "singlet", "ωB97M-V_most_negative_donor's_charge_e": -1.0, "ωB97M-V_levels_eV": {"highest filled": -10.196, "lowest empty": 3.901}, "ωB97M-V_dipole_D": 0.0, "ωB97M-V_SMD_solvation_energy_kJ_per_mol": -358.7, "CCSD_T1_diagnostic": 0.0207, "B3LYP-D4_zero_point_energy_kJ_per_mol": 0.0, "symmetry_number": 1, "its_clusters_with_outer_waters": [{"hydrogen_bonds_given_to_the_outer_waters": 0, "hydrogen_bonds_taken_from_them": 5, "ωB97M-V_charge_on_them_e": -0.36, "ωB97M-V_chemical_potential_less_that_with_no_outer_waters_kJ_per_mol": -73.5}, {"hydrogen_bonds_given_to_the_outer_waters": 0, "hydrogen_bonds_taken_from_them": 4, "ωB97M-V_charge_on_them_e": -0.35, "ωB97M-V_chemical_potential_less_that_with_no_outer_waters_kJ_per_mol": -68.4}, {"hydrogen_bonds_given_to_the_outer_waters": 0, "hydrogen_bonds_taken_from_them": 4, "ωB97M-V_charge_on_them_e": -0.33, "ωB97M-V_chemical_potential_less_that_with_no_outer_waters_kJ_per_mol": -70.5}]}, {"species": "[TiF(H₂O)₅]³⁺", "spin": "singlet", "coordination_number": 6, "shape": "octahedral", "opposite_each_other": ["F and H₂O", "H₂O and H₂O", "H₂O and H₂O"], "bonds_to_the_centre": [{"donor": "F", "B3LYP-D4_lengths_Å": [1.748], "ωB97M-V_bond_orders": [1.02]}, {"donor": "H₂O", "B3LYP-D4_lengths_Å": [1.974, 1.976, 2.001, 2.002, 2.034], "ωB97M-V_bond_orders": [0.56, 0.56, 0.5, 0.5, 0.45]}], "ωB97M-V_charges_e": {"Ti": 1.73, "F": -0.35, "H₂O, on average": 0.33}, "most_positive_proton": {"on": "O", "ωB97M-V_charge_e": 0.48, "B3LYP-D4_bond_length_Å": 0.977}, "ωB97M-V_levels_eV": {"highest filled": -13.833, "lowest empty": -2.535}, "ωB97M-V_dipole_D": 10.88, "ωB97M-V_SMD_solvation_energy_kJ_per_mol": -2046.1, "CCSD_T1_diagnostic": 0.0222, "B3LYP-D4_zero_point_energy_kJ_per_mol": 330.6, "symmetry_number": 4, "searched": {"relaxations by the learned potential": 264, "constitutions ranked by DFT": 14, "forms that DFT began to relax": 6}, "other_forms": [{"form": "[TiF(H₂O)₆]³⁺", "spin": "singlet", "shape": "pentagonal bipyramidal", "donors": {"F": 1, "H₂O": 6}, "free_energy_above_it_with_no_outer_waters_kJ_per_mol": {"ωB97M-V": 8.9, "PBE0-D3(BJ)": 12.2, "r²SCAN-D4": 3.5, "LC-ωPBE-D3(BJ)": 15.5}}, {"form": "[TiF(H₂O)₇]³⁺", "spin": "singlet", "shape": "dodecahedral", "donors": {"F": 1, "H₂O": 7}, "free_energy_above_it_with_no_outer_waters_kJ_per_mol": {"ωB97M-V": 23.1, "PBE0-D3(BJ)": 31.2, "r²SCAN-D4": 12.9, "LC-ωPBE-D3(BJ)": 37.6}}], "B3LYP-D4_harmonic_wavenumbers_cm⁻¹": "51 66 113 146 159 170 174 186 192 212 223 237 257 273 295 296 312 316 323 417 446 498 502 509 639 652 654 672 694 722 1551 1554 1560 1564 1579 3646 3651 3662 3670 3692 3734 3736 3744 3746 3776", "B3LYP-D4_atoms_Å": "Ti 0.000 0.000 0.000; F 1.644 0.589 -0.078; O 0.345 -1.667 -1.052; O 0.339 -0.990 1.674; O -0.456 0.967 -1.661; O -0.720 1.524 1.081; O -1.917 -0.678 0.049; H 0.142 1.551 -2.168; H 1.182 -1.010 2.168; H -0.324 -1.541 2.135; H -2.241 -1.487 -0.387; H 0.349 -2.556 -0.648; H -1.340 0.965 -2.078; H -1.257 2.237 0.684; H -2.667 -0.224 0.476; H -0.972 1.425 2.019; H 0.098 -1.747 -1.993", "forms_compared_with_outer_waters": {"about": "Each is from its own search, and as DFT left it. Their free energies are by ωB97M-V and the learned potential's vibrations, and are unsure by about 10 kJ/mol. ", "forms": [{"form": "[TiF(H₂O)₅]³⁺", "spin": "singlet", "shape": "octahedral", "donors": {"F": 1, "H₂O": 5}, "free_energy_kJ_per_mol": 0}, {"form": "[TiF(H₂O)₆]³⁺", "spin": "singlet", "shape": "capped trigonal prismatic", "donors": {"F": 1, "H₂O": 6}, "free_energy_kJ_per_mol": 41}, {"form": "[TiF(H₂O)₆]³⁺", "spin": "singlet", "shape": "pentagonal bipyramidal", "donors": {"F": 1, "H₂O": 6}, "free_energy_kJ_per_mol": 46}]}, "its_clusters_with_outer_waters": [{"hydrogen_bonds_given_to_the_outer_waters": 10, "hydrogen_bonds_taken_from_them": 0, "ωB97M-V_charge_on_them_e": 1.17, "B3LYP-D4_bonds_to_the_centre_Å": {"F": [1.793], "H₂O": [1.943, 1.968, 1.97, 2.014, 2.019]}, "ωB97M-V_chemical_potential_less_that_with_no_outer_waters_kJ_per_mol": -146.6}], "the_first_cluster's_B3LYP-D4_atoms_Å": "Ti 0.000 0.000 0.000; F 1.729 0.341 -0.328; O 0.005 -1.596 -1.229; O 0.436 -1.188 1.474; O -0.473 1.180 -1.503; O -0.371 1.467 1.261; O -1.962 -0.426 0.207; H 0.079 1.255 -2.361; H 1.392 -1.428 1.736; H -0.219 -1.471 2.224; H -2.448 -0.974 -0.479; H -0.442 -2.447 -0.947; H -1.421 1.496 -1.665; H -0.899 2.277 0.917; H -2.621 0.119 0.725; H -0.762 1.249 2.179; H -0.111 -1.500 -2.221; O -1.625 0.917 3.449; H -1.556 1.531 4.224; H -2.507 1.047 3.038; O -1.314 2.543 5.601; H -2.055 2.528 6.227; H -1.204 3.481 5.375; O -1.341 -3.782 -0.562; H -1.395 -3.968 0.390; H -1.067 -4.617 -0.974; O -1.121 -1.729 3.392; H -1.923 -2.213 3.141; H -1.410 -0.795 3.561; O 0.887 1.142 -3.668; H 0.557 0.261 -3.958; H 0.603 1.768 -4.352; O -3.177 -1.950 -1.583; H -2.801 -1.765 -2.458; H -2.725 -2.771 -1.287; O -2.884 2.118 -1.742; H -3.637 1.474 -1.637; H -3.069 2.626 -2.547; O -3.690 1.004 1.636; H -3.846 1.871 1.229; H -4.569 0.605 1.740; O -4.901 0.342 -1.449; H -5.298 0.456 -0.571; H -4.483 -0.541 -1.419; O -1.752 3.450 0.387; H -2.380 3.770 1.054; H -2.299 3.069 -0.339; O -0.236 -1.374 -3.856; H -1.157 -1.356 -4.165; H 0.180 -2.110 -4.334; O 2.866 -1.790 2.084; H 2.928 -2.583 2.641; H 3.296 -1.088 2.600"}], "run_times": ["a search by a learned potential (OrbMol-v2, with a cheap continuum), with single points by B3LYP-D4 in C-PCM water in PySCF, 3 runs (3 to 25 atoms): 18 to 292 s each on 8 vCPUs (AMD EPYC).", "relaxation of the likeliest forms by B3LYP-D4 in C-PCM water, in PySCF, 3 runs (20 to 25 atoms): 166 to 645 s each on 8 vCPUs (AMD EPYC).", "a search by a learned potential (OrbMol-v2, with a cheap continuum), with single points and forces by B3LYP-D4 in C-PCM water in PySCF, 2 runs (23 to 25 atoms): 226 to 283 s each on 8 vCPUs (AMD EPYC, Intel Xeon).", "relaxation of the likeliest forms by B3LYP-D4 in C-PCM water, in PySCF (3 atoms): 17 s on 4 vCPUs (AMD EPYC).", "vibrations by B3LYP-D4 in C-PCM water, in PySCF (3 atoms): 5 s on 4 vCPUs (AMD EPYC).", "def2-TZVPD single points in PySCF, in four functionals in SMD water, and in ωB97M-V also in C-PCM and a vacuum, 11 runs (1 to 25 atoms): 8 to 979 s each on 4 vCPUs (AMD EPYC).", "vibrations by B3LYP-D4 in C-PCM water, in PySCF, 6 runs (17 to 25 atoms): 205 to 704 s each on 16 vCPUs (AMD EPYC, Intel Xeon).", "a search of outer waters by a learned potential (OrbMol-v2, with a cheap continuum), 10 runs (37 to 61 atoms): 409 to 1,866 s each on 32 vCPUs (AMD EPYC, Intel Xeon).", "relaxation with outer waters by B3LYP-D4 in C-PCM water, in PySCF, 18 runs (37 to 61 atoms): 219 to 2,685 s each on 16 vCPUs (AMD EPYC, Intel Xeon).", "a search of outer waters by a learned potential (OrbMol-v2, with a cheap continuum), with a closed-shell stand-in for the centre, 8 runs (53 to 61 atoms): 844 to 2,207 s each on 32 vCPUs (AMD EPYC, Intel Xeon).", "def2-TZVPD single points in PySCF, in three functionals in SMD water, 5 runs (58 to 61 atoms): 976 to 1,176 s each on 32 vCPUs (AMD EPYC, Intel Xeon).", "vibrations with outer waters by B3LYP-D4 in C-PCM water, in PySCF, 9 runs (37 to 58 atoms): 590 to 2,711 s each on 32 vCPUs (AMD EPYC, Intel Xeon).", "single point by B3LYP-D4 in C-PCM water, in PySCF (1 atoms): 10 s on 4 vCPUs (AMD EPYC).", "def2-TZVPD single points in PySCF, in three functionals in SMD water, 3 runs (37 atoms): 510 to 528 s each on 8 vCPUs (AMD EPYC).", "def2-TZVPD single points in PySCF, in three functionals in SMD water, 2 runs (53 to 56 atoms): 1,239 to 1,401 s each on 16 vCPUs (AMD EPYC)."]}